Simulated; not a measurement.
{"formula": "BaPd6Ga4", "space_group": "P-6m2", "property": "orbital make-up of the electronic states", "method": {"name": "r²SCAN, with Löwdin's projections of the states", "program": "our DFT code", "known_error": "In our tests on 61 crystals, our DFT code and VASP agreed within 0.05 eV on a centre and 1 point on a share nine times in ten, but another choice of orbitals often changes a share by 10 to 60% of itself, and typically moves a centre by 0.1 eV, or by 0.3 for an early metal's d and 0.7 for a metal's p."}, "notes": ["Our DFT code projects the states on free atoms' orbitals, made orthogonal by Löwdin's method, and our own script averages over energy, so counts and shares are approximate.", "A shell's centre is the mean energy of the middle 80% of its filled states, over all its element's atoms, and its marks are the means around their 10% and 90% points. Its count includes its share of the bonds, so a formally empty shell has one too.", "Energies are from the Fermi level, and states are counted down to −12 eV, or −17 for Ba 5p, Ga 4s and Ga 4p. A shell may have gaps between its marks, so its centre is a mean and needn't be a level. Weight in a distant band can pull a mark far out, and the centre too.", "Densities of states are of both spins, and are converged to about 5%, except beside narrow peaks and in dips. Those at the Fermi level are averaged over about 0.1 eV, so beside a steep edge they take in its tail.", "The rest of the states lies in shells that aren't named, such as most elements' outer s, or in no orbital, as between the atoms. Most metals' empty p shells aren't projected on, so their neighbours' counts and shares take in part of that weight.", "The empty d shell of Ba is projected on for the shares, and not for the counts.", "The d shell of Ba is wide enough to take in part of the neighbours' states, so its weight at the Fermi level can be too high.", "These states are calculated without spin–orbit coupling, which would split Ba 5p."], "values": {"filled_shells": {"Ba 5p": {"electrons_per_atom": 5.9, "centre_eV": -13.3, "lower_mark_eV": -13.6, "upper_mark_eV": -11.4}, "Pd 4d": {"electrons_per_atom": 9.3, "centre_eV": -3.26, "lower_mark_eV": -4.9, "upper_mark_eV": -1.9}, "Ga 4s": {"electrons_per_atom": 1.3, "centre_eV": -6.58, "lower_mark_eV": -9.1, "upper_mark_eV": -1.3}, "Ga 4p": {"electrons_per_atom": 2.1, "centre_eV": -3.51, "lower_mark_eV": -7.1, "upper_mark_eV": -0.7}}, "states_at_the_fermi_level_per_eV_per_atom": 0.41, "mean_states_per_eV_per_atom_in_ranges_from_the_fermi_level": {"−1.5 to 0 eV": 0.3, "−0.3 to 0 eV": 0.36, "0 to 0.3 eV": 0.4, "0 to 1.5 eV": 0.4}, "shares_at_the_fermi_level_percent": {"Ga 4p": 39, "Pd 4d": 33, "Ba 5d": 12, "Ga 4s": 7, "the rest": 10}, "states_at_the_fermi_level_per_eV_per_atom_of_its_element": {"Ba 5d": 0.54, "Pd 4d": 0.25, "Ga 4s": 0.075, "Ga 4p": 0.44}}, "structure": {"cell": {"a": 7.38, "c": 4.004}, "sites": [["Ba", "1a", 0, 0, 0], ["Pd", "3j", 0.5329, 0.4671, 0], ["Pd", "3k", 0.2042, 0.7958, 0.5], ["Ga", "1c", "1/3", "2/3", 0], ["Ga", "3k", 0.7945, 0.2055, 0.5]], "relaxed_in": "r²SCAN", "starting_structure": "a calculated one from the Alexandria database"}, "ground_state": {"method": "r²SCAN", "program": "our DFT code", "energy_above_hull_meV_per_atom": 20, "magnetic_order": "none"}, "notes_on_the_results": {"notes": ["Within 1.5 eV of the Fermi level the density of states, per eV and atom and averaged over about 0.1 eV, is highest (0.50) at +1.20 eV. Within 1.5 eV of the Fermi level it is lowest (0.20) at −0.85 eV."]}, "run_times": {"this_property": ["Our DFT code, r²SCAN single point with density of states, 2 runs (11 atoms, 324 k-points, 1,936-point k-mesh for the density of states): 30 to 34 s each on 16 vCPUs (AMD EPYC).", "Of these, the runs added for the analysis of the shells (methods run: r²SCAN) used 8.0 vCPU-minutes.", "Of these, the runs added for the analysis of the Fermi level (methods run: r²SCAN) used 9.1 vCPU-minutes.", "A calculation may also rest on runs that weren't added for it."]}}